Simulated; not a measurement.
{"formula": "SrCu4Ag", "space_group": "Cmmm", "property": "electric field gradients and quadrupole couplings", "method": {"name": "r²SCAN", "program": "dft", "known_error": "In our tests on 74 crystals, 83 quadrupole couplings of various elements lay typically 10% from the measured ones, and within 25% four times in five, though small ones can be far off."}, "notes": ["The gradients are for atoms at rest. Vzz is the tensor's principal value of largest size. A coupling is the size of eQVzz/h, for the isotope's tabulated quadrupole moment Q (Stone, IAEA, INDC(NDS)-0833, 2021). A site's number counts its element's sites in the structure's order."], "caution": "Some of these results are doubtful; see the notes after them.", "structure": {"cell": {"a": 5.076, "b": 9.696, "c": 4.094}, "sites": [["Sr", "2a", 0, 0, 0], ["Cu", "4f", 0.25, 0.25, 0.5], ["Cu", "4i", 0, 0.3092, 0], ["Ag", "2c", 0.5, 0, 0.5]], "relaxed_in": "r²SCAN", "starting_structure": "a calculated one from the Materials Project"}, "values": {"sites": {"Sr": {"Vzz_1e21_V_per_m2": 5.86, "asymmetry": 0.56, "isotope": "87Sr", "quadrupole_coupling_size_MHz": 43.2, "highest_NQR_line_MHz": 7.01}, "Cu1": {"Vzz_1e21_V_per_m2": 4.41, "asymmetry": 0.37, "Vzz_axis": "at 88° to its shortest bond (to Cu)", "isotope": "63Cu", "quadrupole_coupling_size_MHz": 23.4, "highest_NQR_line_MHz": 12.0}, "Cu2": {"Vzz_1e21_V_per_m2": 3.87, "asymmetry": 0.7, "Vzz_axis": "along b", "isotope": "63Cu", "quadrupole_coupling_size_MHz": 20.6, "highest_NQR_line_MHz": 11.1}, "Ag": {"Vzz_1e21_V_per_m2": -13.3, "asymmetry": 0.68}}}, "ground_state": {"method": "r²SCAN", "program": "dft", "energy_above_hull_meV_per_atom": 33, "magnetic_order": "none"}, "notes_on_the_results": {"notes": ["By Löwdin's projections, Cu1's d orbitals hold 9.79 electrons, and dxy + dx²−y² − (dxz + dyz)/2 − dz² is −0.02, with z along the axis of Vzz; Cu2's d orbitals hold 9.79 electrons, and dxy + dx²−y² − (dxz + dyz)/2 − dz² is −0.02, with z along the axis of Vzz. These counts move charge from anions to cations, so they compare only between sites with like neighbours, and to about 0.03 electron. A positive imbalance makes Vzz more positive, but uneven p orbitals, which aren't counted, often outweigh it.", "At Sr and Ag, a coarser mesh of k-points may change the gradient by up to a quarter, or by 0.04 × 10²¹ V/m² where it is small."]}, "run_times": {"this_property": ["r²SCAN single point with electric field gradients (6 atoms, 4,032 k-points): 23 s on 16 vCPUs (AMD EPYC).", "r²SCAN single point with electric field gradients (6 atoms, 1,920 k-points): 38 s on 4 vCPUs (AMD EPYC).", "r²SCAN single point (6 atoms, 840 k-points): 32 s on 4 vCPUs (AMD EPYC).", "Together these used 11 vCPU-minutes."]}}